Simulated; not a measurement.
{"formula": "VP4O12", "space_group": "C2/c", "property": "relaxed structure and formation energy", "method": {"name": "r²SCAN+U (U = 1 eV on V)", "program": "dft", "known_error": "On oxides and halides with a U in our tests, it missed measured formation enthalpies by 0.03 eV per atom and volumes by 1% on average. Its competing phases and elements may have used any of our builds. Put on one zero, their energies agreed within 0.13 meV per atom in nine of ten, but about one magnetic run in fifty ended in another state."}, "notes": ["The hull is built from a list of measured and predicted phases of these elements, in the same method. Most of those were relaxed by a learned potential and then loosely by DFT, which in a few left the potential's cell as it was.", "The energies of the metals with a U, and of O₂, F₂ and Cl₂, each have a shift that is fitted to measured formation enthalpies.", "A label such as P1 counts that element's sites, in the structure's order.", "The formation energy is relative to V's fitted energy, black P (measured enthalpies usually start from red P or else from white P, which lies higher) and O₂'s fitted energy.", "In our tests on six oxides and oxyhalides of Ti or V with one d electron, the gap in r²SCAN with a U was 0.1 to 0.7 eV too narrow in three, but about 0.8 too wide in the three whose measured gaps are only 0.1 to 0.2 eV.", "r²SCAN+U can choose the wrong magnetic order, or give one to a crystal that really has none.", "A U can give moments to a compound with one d electron that really has none, as it does the metal SrVO₃, and VO₂, whose ions really pair."], "caution": "Some of these results are doubtful; see the notes after them.", "values": {"formation_energy_eV_per_atom": -2.326, "energy_above_hull_meV_per_atom": 38, "band_gap_eV": 1.05, "gap_is_direct": false, "least_direct_gap_eV": 1.08, "density_g_per_cm3": 2.93, "volume_Å3_per_atom": 12.22, "magnetic_order": "ferromagnetic", "kind_of_order_is_decided_in_this_method": false, "net_moment_μB_per_formula_unit": 1.0, "dimensions_of_bonding": 3, "is_polar": false, "nearest_neighbours_Å": {"P–O": 1.45, "V–O": 1.88}, "neighbours": {"V": "6 O (2 at 1.88, 2 at 1.94 and 2 at 1.95 Å) [VO₆ octahedron, angles 86 to 97°]", "P1 and P2": "4 O at 1.45 to 1.63 Å", "O1": "1 P at 1.45 Å", "O2, O4 and O5": "1 P at 1.50 to 1.53 Å and 1 V at 1.88 to 1.95 Å (P–O–V 133 to 153°)", "O3 and O6": "2 P at 1.57 to 1.63 Å (131 to 138° apart)"}, "lowest_mixture_of_other_formulas": [{"formula": "VP2O7", "space_group": "P-1", "share_of_atoms": 0.588, "formation_energy_eV_per_atom": -2.462, "structure_is_from": "Alexandria"}, {"formula": "P2O5", "space_group": "Pnma", "share_of_atoms": 0.412, "formation_energy_eV_per_atom": -2.224, "structure_is_from": "the Materials Project"}], "energy_above_that_mixture_meV_per_atom": 38}, "structure": {"cell": {"a": 8.025, "b": 11.164, "c": 9.288, "beta": 92.85}, "sites": [["V", "4e", 0, 0.1146, 0.25], ["P", "8f", 0.0516, 0.3268, 0.0371], ["P", "8f", 0.2399, 0.0376, 0.528], ["O", "8f", -0.0137, 0.2875, 0.6093], ["O", "8f", 0.1093, 0.2381, 0.1543], ["O", "8f", 0.1016, 0.4018, 0.3963], ["O", "8f", 0.1303, 0.0005, 0.6471], ["O", "8f", 0.162, 0.118, 0.4139], ["O", "8f", 0.1974, 0.425, 0.0554]], "relaxed_in": "r²SCAN+U (U = 1 eV on V)", "before_relaxation": {"source": "a calculated one from the Materials Project", "space_group": "C2/c", "cell": {"a": 8.149, "b": 11.318, "c": 9.441, "beta": 93.1}, "sites": [["V", "4e", 0, 0.1112, 0.25], ["P", "8f", 0.043, 0.3227, 0.0333], ["P", "8f", 0.2417, 0.0325, 0.5286], ["O", "8f", 0.0034, 0.2797, 0.609], ["O", "8f", 0.1015, 0.2367, 0.1519], ["O", "8f", 0.1026, 0.403, 0.3985], ["O", "8f", 0.1324, 0.0002, 0.6479], ["O", "8f", 0.1643, 0.1068, 0.41], ["O", "8f", 0.1931, 0.4167, 0.0441]]}}, "notes_on_the_results": {"notes": ["DFT reaches this structure both by itself and after a learned potential has taken the relaxation's first steps. No distortion of lower symmetry was looked for, except any that an order of spins or orbitals brings, so the crystal may be unstable against one.", "Through its 6 O, V shares corners with 6 P. Through its 4 O, P1 shares corners with 1 V and 2 P (P–O–P 131 to 138°). Through its 4 O, P2 shares corners with 2 V and 2 P (P–O–P 131 to 138°).", "Another structure of this formula, one from the Materials Project in space group Pbcn, lies 19 meV per atom below the crystal. That structure has a formation energy of −2.345 eV per atom and 13.8 Å³ per atom, and is listed with 68 atoms in its primitive cell. On its own mesh of k-points, that structure's gap is 1.2 eV in r²SCAN+U (a full calculation may find another magnetic order, and a gap that differs by about 1 eV).", "The magnetic order is undecided, since the lowest states are too close to rank with confidence.", "Occupations of the d shells' natural orbitals, out of 1 for each spin, with U = 1 eV on V: V, majority 0.98, 0.31, 0.29, 0.24, 0.20 and minority 0.28, 0.26, 0.18, 0.16, 0.11.", "The electrons with a U may settle in several states, and this is the lowest that a search found in this cell.", "The band gap is indirect, from Γ to the zone-boundary point k = (0, 1, 0). Both edges of the gap belong to the majority spin. The least direct gap within one spin lies at a point near k = (0, 0.56, 0). Here k is in the reciprocal axes of the conventional cell."]}, "run_times": {"relaxation_and_ground_state": ["The learned potential PET-OMat, first guess at the structure, which DFT may not use (34 atoms): 20 s on 4 vCPUs (AMD EPYC).", "r²SCAN+U single point, 20 runs (spin-polarised): from 9 s (34 atoms, 24 k-points, light settings) to 61 s (68 atoms, 64 k-points) on 16 vCPUs (Intel Xeon), summing to 6.8 min.", "r²SCAN+U single point, 3 runs (34 atoms, light settings): from 20 s (24 k-points) to 35 s (16 k-points, spin-polarised) on 4 vCPUs (Intel Xeon), summing to 86 s.", "r²SCAN+U search for the lowest filling of the orbitals, 3 runs (34 atoms, 8 k-points, spin-polarised, light settings): 26 s to 4.8 min each on 4 vCPUs (Intel Xeon), summing to 8.7 min.", "r²SCAN+U relaxation, 2 runs (34 atoms, spin-polarised): 37 s (48 k-points, 7 steps) and 47 s (24 k-points, 8 steps) on 16 vCPUs (Intel Xeon).", "r²SCAN+U single point with band energies, 2 runs (34 atoms, 128 k-points, spin-polarised): 45 s (bands at 19 k-points) and 62 s (bands at 72 k-points) on 16 vCPUs (Intel Xeon).", "Together these used 3.4 vCPU-hours."]}}